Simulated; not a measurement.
{"property": "how strain changes a hop's barrier", "host": "bixbyite Y2O3", "formula": "Y2O3", "defect": "Be on a site of Y paired with a vacancy of Y", "symbol": "Be_Y–v_Y", "method": "Plane-wave PAW DFT, in a supercell of 160 sites with one k-point away from Γ, Gaussian smearing of 0.01 eV and no symmetry, at 0 K and without vibrations, dispersion or spin–orbit coupling. The starts are the lowest form and the highest saddle of the lowest path for long-range travel that a search with elastic bands had found in r²SCAN, without strain and with an older build. That path keeps the vacancy within 5.2 Å of the guest. r²SCAN relaxed the atoms to 0.005 eV/Å without strain, and to 0.01 at each strain of the series. The saddle, to twice those forces, came from a minimum-mode search that tested its curvature and order once but not its ends, and was mostly followed by relaxations across that mode and our own Newton steps along it. HSE06 and PBEsol each moved the atoms again, without strain. Each method has its own lattice and elastic constants, and its cutoff's middle is 570 eV in r²SCAN, 510 eV in HSE06 and 510 eV in PBEsol. Each relaxed cell was searched for lower electronic states. A strained one starts from the unstrained structure and magnetic order, so another form may come lower under strain. Dipoles come from the stress less the perfect supercell's, averaged over the defect's own symmetry. Charged formation energies have Kumagai and Oba's correction, with r²SCAN's static permittivity and its slope in the strain. Their dipoles take the band edge's own slope, in place of the program's estimated offset. A barrier is a plain difference of energies.", "known_error": "This kind missed its check against measurements. The main methods missed five measured migration volumes, all small, by 93% of their mean size on average. Only one was in a host with a gap, germanium, where r²SCAN has the right sign but over twice the size. No saddle's anisotropy was checked. A migration volume can depend on the supercell's size, mostly in oxides and Ge. In r²SCAN a larger supercell changed 13 of 77 migration volumes by over 10% and 0.5 Å³, with a median of 19% among those. Ten of them were among the 32 in oxides, and two among the five in Ge.", "definitions": "Strain and stress are positive in tension. The conventional cell's a lies along x and its b in the plane of x and y, and tensors are listed as xx, yy, zz, yz, xz and xy. The elastic dipole is minus the formation energy's slope in the strain, with the atoms' chemical potentials fixed. The relaxation volume is that energy's slope in the pressure, where 1 Å³ is 6.24 meV/GPa. It's the crystal's change of volume at a fixed number of sites. An atom's listed neighbours are only its nearest, and may leave out bonds that are over about a tenth longer. So these volumes and the series leave out the new site that a vacancy's atom may take elsewhere, which its formation volume and enthalpy would include. A charged defect's values depend on where its electrons go, and have the Fermi level tied to the valence band's top unless they name the conduction band. Where a strain splits either edge, dipoles and slopes take its mean. The barrier is the saddle's energy over the lowest form's, which needn't lie beside it, and leaves out the defect's formation. The migration dipole is the saddle's less the mean over the lowest form's orientations, and a positive migration volume means that pressure raises the barrier. Under biaxial strain the crystal is a film on the named plane with a free face, and under uniaxial stress a bar along the named direction with free sides, both by linear elasticity. Slopes are for the printed orientation under each equivalent plane or direction. The series takes at each sign the one that lowers the energy most, as if the defect could turn, and does so for the form and the saddle separately, so it gives the easiest copy of this hop, which needn't be enough for long-range travel. The barrier's slopes hold only while a strain splits the lowest form's orientations by less than kT.", "notes": ["The guest and the vacancy have formal charges of one sign, so the pair may not stay together.", "Another saddle on the path lay within 0.15 eV of this one, and could become the highest under strain.", "This charge needn't be the stable one at a given Fermi level.", "In r²SCAN the correction for the charge's images gives +5 Å³ of the relaxation volume of the lowest form, which is less sure for that.", "In r²SCAN the correction for the charge's images gives +5 Å³ of the relaxation volume of the saddle, which is less sure for that."], "host_crystal": {"space_group": "Ia-3", "a_b_c_Å": {"r²SCAN": [10.609, 10.609, 10.609], "HSE06": [10.587, 10.587, 10.587], "PBEsol": [10.544, 10.544, 10.544]}, "volume_per_atom_Å3": {"r²SCAN": 14.93, "HSE06": 14.83, "PBEsol": 14.65}, "bulk_modulus_GPa": {"r²SCAN": 149, "HSE06": 149, "PBEsol": 149}, "elastic_constants_in_r²SCAN_GPa": {"C11": 223, "C12": 112, "C44": 75}, "band_gap_eV": {"r²SCAN": 4.67, "HSE06": 5.69, "PBEsol": 4.12}, "gap_under_pressure_meV_per_GPa": {"r²SCAN": 27.2, "HSE06": 28.9, "PBEsol": 25.6}}, "lowest_form": {"charge": -4, "net_spin_μB": 0, "structure_in_r²SCAN": {"point_group_within_0.1_Å": "1", "in_words": "One Be has 3 O at 1.56 to 1.62 Å, and lies 1.01 Å from a site of Y, which in the perfect crystal has 6 neighbours at a mean 2.28 Å. One O lies between the sites, with 2 Y at 2.18 Å and 2 Y at 2.41 to 2.45 Å. A site of Y, which in the perfect crystal has 6 neighbours at a mean 2.28 Å, is empty, with 4 O at 2.47 to 2.62 Å and 1 O at 3.03 Å from its middle. A site of O, which in the perfect crystal has 4 neighbours at a mean 2.28 Å, is empty, with 2 Y at 2.22 to 2.35 Å and 1 Be at 3.01 Å from its middle. The host's other largest moves are O by 0.86 Å, O by 0.38 Å, Y by 0.36 Å and O by 0.34 Å.", "nearest_atoms_Å": ["Be 1.02 -1.56 -1.74", "O 0.20 2.29 -0.02", "O 0.28 -2.53 -0.77", "O 2.36 -2.07 -2.48", "O 0.26 -0.29 -2.42", "Y 1.79 1.66 1.35", "Y -1.28 1.20 -1.20", "Y 1.21 3.93 -1.47", "Y -1.12 3.92 1.25", "O -2.87 0.08 -0.09", "O 0.40 -2.32 2.88", "O -2.81 -2.77 2.65", "O -2.56 0.41 3.11", "O 2.89 -2.77 0.58"]}, "Bader_charges_and_volumes_in_r²SCAN": "Be +1.75 e and 1.8 Å³; O -1.45 e and 16.3 Å³; the perfect host's O -1.47 e and 16.2 Å³; the perfect host's Y +2.21 e and 12.9 Å³", "elastic_dipole_eV": {"r²SCAN": [11.6, 2.6, 11.4, 5.9, 7.1, 6.7], "HSE06": [12.5, 3.7, 12.5, 6.0, 7.2, 6.7], "PBEsol": [11.3, 2.9, 11.0, 5.6, 6.7, 6.3]}, "relaxation_volume_Å3": {"r²SCAN": 9.2, "HSE06": 10.3, "PBEsol": 9.1}, "relaxation_volume_with_the_Fermi_level_at_the_conduction_band_Å3": {"r²SCAN": -8.2, "HSE06": -8.2, "PBEsol": -7.3}}, "saddle": {"charge": -4, "net_spin_μB": 0, "structure_in_r²SCAN": {"point_group_within_0.1_Å": "1", "in_words": "One Be lies between the sites, with 3 O at 1.54 to 1.60 Å. One O has 1 Be at 1.54 Å and 2 Y at 2.17 to 2.22 Å, and lies 0.82 Å from a site of O, which in the perfect crystal has 4 neighbours at a mean 2.28 Å. One Y lies between the sites, with 3 O at 2.09 to 2.22 Å, 1 O at 2.78 Å and 1 Be at 3.00 Å. A site of Y, which in the perfect crystal has 6 neighbours at a mean 2.28 Å, is empty, with 5 O at 2.36 to 2.48 Å and 1 O at 2.70 Å from its middle. A site of Y, which in the perfect crystal has 6 neighbours at a mean 2.28 Å, is empty, with 1 O at 1.83 Å, 2 O at 2.12 to 2.20 Å and 3 O at 2.38 to 2.60 Å from its middle. A site of Y, which in the perfect crystal has 6 neighbours at a mean 2.28 Å, is empty, with 4 O at 2.22 to 2.45 Å, 1 O at 2.62 Å and 1 O at 3.04 Å from its middle. The host's other largest moves are O by 0.34 Å.", "nearest_atoms_Å": ["Be -1.14 -1.38 -0.32", "O 0.34 -0.94 -0.37", "Y 0.43 1.03 0.54", "O -2.24 -0.29 -0.54", "O -1.74 -2.84 -0.61", "O 0.96 2.75 -0.52", "O 0.37 2.44 2.26", "Y 1.95 -1.05 -1.90", "O 3.39 0.17 -0.67", "O 3.05 -0.10 2.38", "O -1.70 0.44 2.23", "O -1.92 2.45 -3.24", "O 0.62 0.14 -3.24", "O 0.73 -2.61 2.02", "O -1.94 2.85 -0.03", "O -2.39 -2.76 2.49", "O 3.51 3.05 2.06"]}, "Bader_charges_and_volumes_in_r²SCAN": "Be +1.75 e and 1.7 Å³; O -1.57 e and 18.0 Å³; Y +2.21 e and 15.9 Å³", "elastic_dipole_eV": {"r²SCAN": [4.3, 11.4, 16.9, 3.8, -0.1, -1.2], "HSE06": [6.3, 13.2, 18.6, 3.7, -0.1, -1.4], "PBEsol": [4.3, 11.4, 16.5, 3.8, 0.0, -1.1]}, "relaxation_volume_Å3": {"r²SCAN": 11.7, "HSE06": 13.7, "PBEsol": 11.6}, "relaxation_volume_with_the_Fermi_level_at_the_conduction_band_Å3": {"r²SCAN": -5.7, "HSE06": -4.9, "PBEsol": -4.8}}, "hop": {"largest_moves_between_its_ends": "Y by (-2.3, 0.1, -2.2) Å", "barrier_eV": {"r²SCAN": 2.4, "HSE06": 2.34, "PBEsol": 2.34}, "migration_dipole_eV": {"r²SCAN": [-4.2, 2.8, 8.4, 3.8, -0.1, -1.2], "HSE06": [-3.3, 3.6, 9.0, 3.7, -0.1, -1.4], "PBEsol": [-4.1, 2.9, 8.0, 3.8, 0.0, -1.1]}, "migration_volume_Å3": {"r²SCAN": 2.5, "HSE06": 3.3, "PBEsol": 2.5}, "slopes_of_the_barrier": {"meV_per_%_of_biaxial_strain": {"(0 0 1)": {"r²SCAN": 98, "HSE06": 85, "PBEsol": 94}, "(0 1 0)": {"r²SCAN": -13, "HSE06": -21, "PBEsol": -9}, "(1 0 0)": {"r²SCAN": -155, "HSE06": -159, "PBEsol": -152}}, "meV_per_%_of_strain_under_uniaxial_stress": {"[1 1 0]": {"r²SCAN": 53, "HSE06": 51, "PBEsol": 51}, "[1 -1 0]": {"r²SCAN": 26, "HSE06": 17, "PBEsol": 25}, "[1 0 -1]": {"r²SCAN": -6, "HSE06": -9, "PBEsol": -3}, "[1 0 1]": {"r²SCAN": -4, "HSE06": -8, "PBEsol": -4}, "[0 1 -1]": {"r²SCAN": -17, "HSE06": -20, "PBEsol": -15}, "[0 1 1]": {"r²SCAN": -108, "HSE06": -108, "PBEsol": -106}}}, "classical_rates_with_an_assumed_prefactor_of_1e13_per_s": {"at_400_°C": {"log10_of_hops_per_s": {"r²SCAN": -5.0, "HSE06": -4.5, "PBEsol": -4.5}, "factor_at_1_GPa_of_pressure": {"r²SCAN": 0.76, "HSE06": 0.7, "PBEsol": 0.77}, "range_of_the_methods_in_decades": 0.5}}}, "agreement_of_the_methods": "Each of the defect's volumes and slopes has 3 methods. Of the 13 that aren't close to zero, they agree on every sign, and their range is a median 15% of the largest size.", "series_in_r²SCAN": {"hydrostatic_pressure": {"volume_change_%": [-1.5, 0.0, 1.5], "pressure_GPa": [2.31, 0.0, -2.16], "lowest_form": {"mean_distance_from_Be_to_its_3_nearest_O_Å": [1.595, 1.601, 1.606], "mean_distance_from_an_empty_site_of_Y_to_its_neighbours_less_any_that_has_left_its_site_Å": [2.614, 2.65, 2.684]}, "saddle": {"mean_distance_from_Be_to_its_3_nearest_O_Å": [1.564, 1.57, 1.576], "mean_distance_from_an_empty_site_of_Y_to_its_neighbours_less_any_that_has_left_its_site_Å": [2.395, 2.417, 2.439]}, "barrier_eV": [2.428, 2.398, 2.358]}, "biaxial_strain_on_(0 0 1)_unless_another_is_named": {"strain_%": [-2.0, -1.0, 0.0, 1.0, 2.0], "stress_GPa": [-4.7, -2.29, 0.0, 2.16, 4.2], "volume_change_per_unit_strain": 0.99, "lowest_form": {"plane": ["(1 0 0)", "(1 0 0)", null, "(0 1 0)", "(0 1 0)"], "mean_distance_from_Be_to_its_3_nearest_O_Å": [1.591, 1.596, 1.601, 1.602, 1.604], "mean_distance_from_an_empty_site_of_Y_to_its_neighbours_less_any_that_has_left_its_site_Å": [2.601, 2.625, 2.65, 2.669, 2.689]}, "saddle": {"plane": ["(0 0 1)", "(0 0 1)", null, "(1 0 0)", "(1 0 0)"], "mean_distance_from_Be_to_its_3_nearest_O_Å": [1.554, 1.562, 1.57, 1.574, 1.578], "mean_distance_from_an_empty_site_of_Y_to_its_neighbours_less_any_that_has_left_its_site_Å": [2.39, 2.403, 2.417, 2.429, 2.441]}, "barrier_eV": [2.268, 2.346, 2.398, 2.355, 2.301]}, "uniaxial_stress_along_[1 1 0]_unless_another_is_named": {"strain_%": [-1.0, 0.0, 1.0], "stress_GPa": [-1.81, 0.0, 1.76], "volume_change_per_unit_strain": 0.4, "lowest_form": {"direction": ["[1 -1 0]", null, "[1 0 1]"], "mean_distance_from_Be_to_its_3_nearest_O_Å": [1.596, 1.601, 1.6], "mean_distance_from_an_empty_site_of_Y_to_its_neighbours_less_any_that_has_left_its_site_Å": [2.638, 2.65, 2.657]}, "saddle": {"direction": ["[1 1 0]", null, "[0 1 1]"], "mean_distance_from_Be_to_its_3_nearest_O_Å": [1.565, 1.57, 1.572], "mean_distance_from_an_empty_site_of_Y_to_its_neighbours_less_any_that_has_left_its_site_Å": [2.413, 2.417, 2.422]}, "barrier_eV": [2.447, 2.398, 2.419]}}, "run_times": ["r²SCAN relaxation and search for lower states of the perfect supercell, in the DFT code (160 atoms): 117 s on 16 vCPUs (AMD EPYC).", "r²SCAN relaxation and search for lower states, in the DFT code (159 atoms): 309 s on 16 vCPUs (Intel Xeon Platinum 8488C).", "r²SCAN relaxations and searches for lower states under strain of the perfect supercell, in the DFT code, 8 runs (160 atoms): 205 to 550 s each on 16 vCPUs (AMD EPYC).", "r²SCAN relaxations and searches for lower states under strain, in the DFT code (159 atoms): 2,324 s on 16 vCPUs (AMD EPYC 9755).", "r²SCAN saddle search and search for lower states, in the DFT code (159 atoms): 1,124 s on 16 vCPUs (AMD EPYC 9755).", "r²SCAN saddle searches and searches for lower states under strain, in the DFT code (159 atoms): 2,622 s on 16 vCPUs (AMD EPYC 9755).", "HSE06 relaxation and search for lower states of the perfect supercell, in the DFT code (160 atoms): 39 s on one H200.", "HSE06 relaxation and search for lower states, in the DFT code (159 atoms): 39 s on one H100.", "HSE06 saddle search and search for lower states, in the DFT code (159 atoms): 43 s on one H100.", "PBEsol relaxation and search for lower states of the perfect supercell, in the DFT code (160 atoms): 136 s on 8 vCPUs (AMD EPYC).", "PBEsol relaxation and search for lower states, in the DFT code (159 atoms): 180 s on 8 vCPUs (AMD EPYC 9755).", "PBEsol saddle search and search for lower states, in the DFT code (159 atoms): 265 s on 8 vCPUs (AMD EPYC 9755)."]}